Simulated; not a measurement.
{"formula": "Mo2Ru5SiB2", "space_group": "P4/mbm", "property": "plasma frequency and Fermi velocity", "method": {"name": "r²SCAN", "program": "The DFT code and BoltzTraP2 26.3.1", "known_error": "In our tests on 28 metals, its plasma frequencies missed the measured ones by 13% in the median and were mostly too high, most of all in the magnets Fe and FeSn, at 1.7 and 2.6 times the measured."}, "notes": ["BoltzTraP2 interpolated the bands from 102 irreducible k-points. The sums over the Fermi surface are at 300 K, without spin–orbit coupling. The plasma frequency is Drude's, unscreened. All electrons are taken to have one mean free path λ, which isn't calculated. Correlations that make electrons heavier are left out."], "values": {"plasma_frequency_eV": 3.32, "rms_fermi_velocity_1e5_m_per_s": 3.16, "resistivity_times_mean_free_path_1e-16_ohm_m2": 15.5, "lowest_plasma_frequency_eV": 2.4, "highest_plasma_frequency_eV": 4.65, "resistivity_times_mean_free_path_along_best_axis_1e-16_ohm_m2": 8.35, "resistivity_times_mean_free_path_along_worst_axis_1e-16_ohm_m2": 27.2}, "structure": {"cell": {"a": 9.202, "c": 2.863}, "sites": [["Mo", "4g", 0.1788, 0.6788, 0], ["Ru", "2c", 0, 0.5, 0.5], ["Ru", "8j", 0.0641, 0.21, 0.5], ["Si", "2a", 0, 0, 0], ["B", "4g", 0.3744, 0.8744, 0]], "relaxed_in": "r²SCAN", "starting_structure": "a calculated one from the Alexandria database"}, "ground_state": {"method": "r²SCAN", "program": "dft", "energy_above_hull_meV_per_atom": 0, "magnetic_order": "none"}, "notes_on_the_results": {"notes": ["The plasma frequency is 2.40 eV in the ab plane and 4.65 along c, with a root mean square of 3.32. On their own k-mesh, these sums have 0.51 states per eV and atom at the Fermi level.", "The resistivity times λ is 27.2 × 10⁻¹⁶ Ω m² in the ab plane and 8.35 along c, with a harmonic mean of 15.5."]}, "run_times": {"this_property": ["r²SCAN single point with band energies, 3 runs (20 atoms, 180 k-points): from 10 s (bands at 46 k-points) to 37 s (bands at 320 k-points) on 16 vCPUs, summing to 61 s.", "BoltzTraP2, band interpolation and Boltzmann transport, 2 runs (20 atoms): 5 s (14 bands, 46 irreducible k-points) and 5 s (13 bands, 102 irreducible k-points) on 4 vCPUs (AMD EPYC).", "Together these used 17 vCPU-minutes."]}}